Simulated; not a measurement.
{"formula": "SrAgGa3", "space_group": "I-4m2", "property": "optical response and colour of a metal", "method": {"name": "r²SCAN", "program": "dft", "known_error": "In our tests on 21 metals, its reflectance near 633 nm missed the measured one by 4 percentage points in the median, but by 19 to 28 in copper, TiN and AuAl₂, and in an earlier test by 38 in VN."}, "notes": ["The spectrum is that of independent particles, without local fields or spin–orbit coupling. The free electrons' damping isn't calculated, but taken as 0.1 eV. The transitions between bands are smeared by 0.1 eV, and their lifetimes, which would smooth peaks and dips, are left out.", "A reflectance is a flat surface's at normal incidence, and the colour is that of its mirror reflection in daylight. They and ε are means over polarisations. The film is free-standing and has that mean ε, and the sunlight is AM1.5G. The sphere is far smaller than the wavelength, and a value for a range is a mean over photon energy. The dip is the lowest clear local minimum from 390 to 750 nm, and its place is only rough.", "r²SCAN puts the filled d bands of Ag too high, so any transitions from them begin too low, in a true metal by some tenths of an eV.", "The lowest plasmon is taken as the first energy at which ε₁ rises through zero with an ε₂ under 2, or under 5 if that zero is sharp. The strongest peak of energy loss can lie far higher. Over 8 eV ε₁ often grazes zero, so the plasmon can be many eV wide, and another zero could have counted. Its energy hasn't been tested against measurement."], "values": {"unscreened_plasma_energy_of_free_electrons_eV": 5.51, "least_unscreened_plasma_energy_over_polarisations_eV": 5.28, "polarisation_of_plasmon_and_onset": "along c", "lowest_plasmon_eV": 12.95, "interband_onset_eV": null, "reflectance_percent": {"450 nm": 60, "550 nm": 58, "633 nm": 50, "650 nm": 49}, "permittivity_at_633_nm": {"ε1": 8.0, "ε2": 22}, "dip_in_reflectance": {"wavelength_nm": 670, "reflectance_percent": 48}, "interband_ε2": {"0.5 eV": 41, "0.75 eV": 28, "1 eV": 16, "1.25 eV": 13, "1.5 eV": 14, "2 eV": 24, "3 eV": 13, "5 eV": 5.2}, "colour_CIELAB": {"L*": 80, "a*": -4, "b*": -2, "C*": 4}, "sunlight_absorbed_by_an_opaque_piece_percent": 40, "daylight_through_a_10_nm_film_percent": 18, "width_of_hyperbolic_range_eV": 0.0, "absorption_of_a_small_sphere_in_water_um2_per_um3": {"400 to 700 nm": 14, "700 to 1350 nm": 7.4}, "mean_interband_ε2_from_800_to_2500_nm": 20}, "structure": {"cell": {"a": 4.406, "c": 10.886}, "sites": [["Sr", "2a", 0, 0, 0], ["Ag", "2c", 0, 0.5, 0.25], ["Ga", "2d", 0, 0.5, 0.75], ["Ga", "4e", 0, 0, 0.3835]], "relaxed_in": "r²SCAN", "starting_structure": "a guess, made by putting other elements into another crystal's structure, and relaxing or resizing it with learned potentials"}, "ground_state": {"method": "r²SCAN", "program": "dft", "energy_above_hull_meV_per_atom": 0, "magnetic_order": "none"}, "notes_on_the_results": {"notes": ["The free electrons' plasma energy is 5.51 eV (5.3 across c and 5.9 along c). The plasmon is given for light polarised along c, where the crystal conducts best. That polarisation's ε₁ first rises through zero at 1.76 eV, but with an ε₂ of 11 that is too damped to count as a plasmon. The lowest zero that is sharp, or has little loss, is the plasmon at 12.95 eV.", "Up to 8 eV, the mean ε₂ of the transitions between bands has local peaks of 42 at 0.5 eV and 26 at 2.2 eV. For light polarised along c, the ε₂ of the transitions between bands is already over 1 at 0.3 eV, the lowest energy that is looked at, so no onset is given. A clear window, in which it stays under 1 just above the plasmon, is looked for only where the plasmon lies under 5 eV.", "At 633 nm, depending on the polarisation, it reflects 53% across c and 45% along c, a contrast of 9 points by the unrounded values.", "Between 0.5 and 5 eV, a small sphere of it in water absorbs with its most prominent peak at 1.62 eV, where its cross-section for each volume is 11 μm² per μm³ and ε is −3.9 + 8.9i for the polarisation that absorbs most. By 5 eV that cross-section has risen further, to 102. The sphere's plasmon needs ε₁ near −3.5 and a small ε₂.", "From 1.23 eV to 1.76 eV, ε₁ is negative for one polarisation and positive for another, and that is the widest of several such stretches. But to count as hyperbolic it has to be larger in size than ε₂ in both, and no such range is 0.05 eV wide. Within that stretch it comes nearest at 1.60 eV, where ε is 7.3 + 20i across c and −4.7 + 8.8i along c."]}, "run_times": {"this_property": ["r²SCAN single point with independent-particle optics (5 atoms, 576 k-points, 36 empty bands, k·p interpolation between the k-points): 4.4 min on 4 vCPUs (AMD EPYC)."]}}